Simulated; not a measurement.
{"formula": "Ba3Ca2Ag2", "space_group": "C2/m", "property": "magnetic ground state among collinear orders", "method": {"name": "r²SCAN", "program": "dft", "known_error": "On metals with no moment on V to Ni or in an f shell in our tests, it told rightly whether a magnet has a net moment or is an antiferromagnet in 4 of 7, gave moments to 7 of 18 that have no magnetic order, and made weak magnets' moments several times too large. Its competing phases and elements may have used any of our builds. Put on one zero, their energies agreed within 0.13 meV per atom in nine of ten, but about one magnetic run in fifty ended in another state."}, "notes": ["The moments are spins alone, and a site's is that within a sphere whose radius is about 0.4 of its atom's shortest bond.", "A label such as Ba2 counts that element's sites, in the structure's order."], "caution": "Some of these results are doubtful; see the notes after them.", "structure": {"cell": {"a": 14.723, "b": 4.347, "c": 9.966, "beta": 113.91}, "sites": [["Ba", "2a", 0, 0, 0], ["Ba", "4i", 0.1165, 0, 0.4352], ["Ca", "4i", 0.324, 0, 0.1704], ["Ag", "4i", 0.3132, 0, 0.7911]], "relaxed_in": "r²SCAN", "starting_structure": "a calculated one from the Alexandria database"}, "values": {"magnetic_order": "ferromagnetic", "kind_of_order_is_decided_in_this_method": false, "net_moment_μB_per_formula_unit": 0.3, "magnetisation_T": 0.012, "site_moments_μB": {"Ba2": 0.04}, "spin_polarisation_at_fermi_level_percent": -2, "list_of_orders": [{"order": "parallel spins", "energy_meV_per_magnetic_atom": 0}, {"order": "no moments", "energy_meV_per_magnetic_atom": 12.5}]}, "ground_state": {"method": "r²SCAN", "program": "dft", "energy_above_hull_meV_per_atom": 36}, "notes_on_the_results": {"notes": ["By their coarse meshes of k-points, the list's energies can be several meV off.", "The polarisation is averaged over about 0.1 eV, and is negative since it favours the minority spin.", "The magnetic order is undecided, since no order with opposed spins was tried. The values are for parallel spins. DFT often gives a metal weak moments that the real one lacks, so this one's may not be real.", "This is the lowest state found from two collinear starts. The list's distances and energies, per magnetic atom, are from rougher runs with fewer k-points, on the structure relaxed from parallel spins. With the two compared states relaxed and with the full k-points, the best other state lies 11.9 meV per magnetic atom higher. Most of the moment lies outside the spheres of the atoms that count as magnetic, so these energies aren't couplings between those atoms' spins. The atoms that count as magnetic here are 2/3 of the Ba."]}}